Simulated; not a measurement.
{"formula": "La5PtAu2", "space_group": "Pbam", "property": "orbital make-up of the electronic states", "method": {"name": "r²SCAN, with Löwdin's projections of the states", "program": "our DFT code", "known_error": "In our tests on 61 crystals, our DFT code and VASP agreed within 0.05 eV on a centre and 1 point on a share nine times in ten, but another choice of orbitals often changes a share by 10 to 60% of itself, and typically moves a centre by 0.1 eV, or by 0.3 for an early metal's d and 0.7 for a metal's p."}, "notes": ["Our DFT code projects the states on free atoms' orbitals, made orthogonal by Löwdin's method, and our own script averages over energy, so counts and shares are approximate.", "A shell's centre is the mean energy of the middle 80% of its filled states, over all its element's atoms, and its marks are the means around their 10% and 90% points. Its count includes its share of the bonds, so a formally empty shell has one too.", "Energies are from the Fermi level, and states are counted down to −12 eV, or −17 for La 5d. A shell may have gaps between its marks, so its centre is a mean and needn't be a level. Weight in a distant band can pull a mark far out, and the centre too.", "Densities of states are of both spins, and are converged to about 5%, except beside narrow peaks and in dips. Those at the Fermi level are averaged over about 0.1 eV, so beside a steep edge they take in its tail.", "The rest of the states lies in shells that aren't named, such as most elements' outer s, or in no orbital, as between the atoms. Most metals' empty p shells aren't projected on, so their neighbours' counts and shares take in part of that weight.", "The d shell of La is wide enough to take in part of the neighbours' states, so its weight in the filled states and at the Fermi level can be too high.", "The f shell of La is empty in the free atom, so its count is mixed in from other states, and its weight in the filled states and at the Fermi level depends much on the projection.", "These states are calculated without spin–orbit coupling, which would split Au 5d and Pt 5d."], "values": {"filled_shells": {"La 5d": {"electrons_per_atom": 2.2, "centre_eV": -1.78, "lower_mark_eV": -4.7, "upper_mark_eV": -0.2}, "La 4f": {"electrons_per_atom": 0.2, "centre_eV": -1.91, "lower_mark_eV": -4.7, "upper_mark_eV": -0.1}, "Pt 5d": {"electrons_per_atom": 8.7, "centre_eV": -4.05, "lower_mark_eV": -4.3, "upper_mark_eV": -3.7}, "Au 5d": {"electrons_per_atom": 9.5, "centre_eV": -4.88, "lower_mark_eV": -5.1, "upper_mark_eV": -4.6}}, "states_at_the_fermi_level_per_eV_per_atom": 1.17, "mean_states_per_eV_per_atom_in_ranges_from_the_fermi_level": {"−1.5 to 0 eV": 0.81, "−0.3 to 0 eV": 1.22, "0 to 0.3 eV": 1.33, "0 to 1.5 eV": 1.39}, "shares_at_the_fermi_level_percent": {"La 5d": 72, "La 4f": 8, "Au 5d": 2, "Pt 5d": 1, "the rest": 17}, "states_at_the_fermi_level_per_eV_per_atom_of_its_element": {"La 5d": 1.34, "La 4f": 0.15, "Pt 5d": 0.13, "Au 5d": 0.085}}, "structure": {"cell": {"a": 8.422, "b": 12.016, "c": 4.71}, "sites": [["La", "2a", 0, 0, 0], ["La", "4g", 0.1521, 0.2902, 0], ["La", "4h", 0.1846, 0.581, 0.5], ["Pt", "2c", 0, 0.5, 0], ["Au", "4h", 0.0723, 0.8307, 0.5]], "relaxed_in": "r²SCAN", "starting_structure": "a calculated one from the Alexandria database"}, "ground_state": {"method": "r²SCAN", "program": "our DFT code", "energy_above_hull_meV_per_atom": 43, "magnetic_order": "none"}, "notes_on_the_results": {"notes": ["Within 1.5 eV of the Fermi level the density of states, per eV and atom and averaged over about 0.1 eV, is highest (2.05) at the upper end of that range. Within 1.5 eV of the Fermi level it is lowest (0.44) at −1.05 eV.", "The remaining notes are on the crystal's structure and ground state.", "Started from a learned potential's guess instead, DFT relaxes the crystal into another form, with space group Pbam and 30.41 Å³ per atom, which is 5 meV per atom lower, and which the energy above the hull doesn't count."]}, "run_times": {"this_property": ["Our DFT code, r²SCAN single point with density of states (16 atoms, 120 k-points, 672-point k-mesh for the density of states): 2.5 min on 16 vCPUs (Intel Xeon)."]}}